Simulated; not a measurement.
{"series": "dissociative adsorption, as the face changes (reaction: Si₂H₆(g) → SiH₃* + SiH₃*; crystal: GaP; cover of the other sites: none)", "what_changes": "the face", "about": "These values are gathered from the members' own records, and the series may have further members that aren't given here. A pair of members is compared in the methods that have both. The methods disagree on it if two put it in opposite orders, each by more than any stated margin, and it's otherwise too close to tell if one is within that margin. Signs are counted likewise. A percentage is null where the mean size is within the margin. Agreement between methods doesn't show that they're right.", "quantities": [{"quantity": "the adsorption energy, in eV", "methods_and_checks": ["Plane-wave PAW DFT on slabs in VASP 6.6.1, with no zero-point terms. A learned potential proposed the structures, r²SCAN+rVV10 converged them, and any other method is a single point on those. This sort of step missed our check against measurements. Against 3 measured activation energies of hydrides' and HCl's sticking on Si(001) and Ge(001), with zero-point terms added and the lowest of our mechanisms for each, r²SCAN+rVV10 was off by 0.33 eV on average (98% of their mean size), and too low in each. On the same structures the error was 0.26 eV (77%) in HSE06-D3(BJ), 0.21 eV (62%) in rev-vdW-DF2, 0.19 eV (57%) in RPBE. An apparent activation energy of sticking is only a rough measure of the saddle's energy from the gas. These checks, and any counts of repeated searches, are from calculations in our DFT code, another code. On our DFT code's structures for 81 cases, VASP's barriers and energies differed from that code's by a mean 0.016 eV in r²SCAN+rVV10 (1.4% of their mean size), by 0.009 eV or less in HSE06-D3(BJ) and RPBE (under 1%), and by 0.031 eV in rev-vdW-DF2 (3%). In the 38 quickest of 64 cases that were repeated whole, r²SCAN+rVV10's values differed by a median 0.013 eV (1%). But three of those searches ended with another path or site, and had values up to fourfold, or 1.5 eV, apart. RPBE has no dispersion term, so can put a state that dispersion binds, as it does a large adsorbed molecule, far too high. The methods' agreement is therefore also counted without it."], "members": [{"member": "(001)-2×4 with mixed dimers, at the two atoms of one dimer (bare Ga and bare P)", "note": "Its own record lists a doubt.", "r²SCAN+rVV10": -0.43, "HSE06-D3(BJ)": -0.57, "rev-vdW-DF2": -0.38, "RPBE": 0.19}, {"member": "(110), at two bonded surface atoms (bare Ga and bare P)", "r²SCAN+rVV10": -0.69, "HSE06-D3(BJ)": -0.88, "rev-vdW-DF2": -0.63, "RPBE": 0.24}], "agreement": {"margin": 0.03, "all methods but RPBE": {"on_each_member's_sign": {"agree": 2, "disagree": 0}, "on_each_pair's_order": {"agree": 1, "disagree": 0}}, "all methods": {"on_each_member's_sign": {"agree": 0, "disagree": 2}, "on_each_pair's_order": {"agree": 0, "disagree": 1}}, "HSE06-D3(BJ) against r²SCAN+rVV10": {"on_each_member's_sign": {"agree": 2, "disagree": 0}, "on_each_pair's_order": {"agree": 1, "disagree": 0}, "mean_difference": -0.165, "mean_absolute_difference_as_percent_of_the_mean_size": 29.5, "mean_absolute_difference_in_changes_between_members_as_percent_of_their_mean_size": 19.2}, "rev-vdW-DF2 against r²SCAN+rVV10": {"on_each_member's_sign": {"agree": 2, "disagree": 0}, "on_each_pair's_order": {"agree": 1, "disagree": 0}, "mean_difference": 0.055, "mean_absolute_difference_as_percent_of_the_mean_size": 9.8, "mean_absolute_difference_in_changes_between_members_as_percent_of_their_mean_size": 3.8}, "RPBE against r²SCAN+rVV10": {"on_each_member's_sign": {"agree": 0, "disagree": 2}, "on_each_pair's_order": {"agree": 0, "disagree": 1}, "mean_difference": 0.775, "mean_absolute_difference_as_percent_of_the_mean_size": 138.4, "mean_absolute_difference_in_changes_between_members_as_percent_of_their_mean_size": 119.2}}}, {"quantity": "the reaction energy, in eV", "methods_and_checks": ["Plane-wave PAW DFT on slabs in VASP 6.6.1, with no zero-point terms. A learned potential proposed the structures, r²SCAN+rVV10 converged them, and any other method is a single point on those. This sort of step missed our check against measurements. Against 3 measured activation energies of hydrides' and HCl's sticking on Si(001) and Ge(001), with zero-point terms added and the lowest of our mechanisms for each, r²SCAN+rVV10 was off by 0.33 eV on average (98% of their mean size), and too low in each. On the same structures the error was 0.26 eV (77%) in HSE06-D3(BJ), 0.21 eV (62%) in rev-vdW-DF2, 0.19 eV (57%) in RPBE. An apparent activation energy of sticking is only a rough measure of the saddle's energy from the gas. These checks, and any counts of repeated searches, are from calculations in our DFT code, another code. On our DFT code's structures for 81 cases, VASP's barriers and energies differed from that code's by a mean 0.016 eV in r²SCAN+rVV10 (1.4% of their mean size), by 0.009 eV or less in HSE06-D3(BJ) and RPBE (under 1%), and by 0.031 eV in rev-vdW-DF2 (3%). In the 38 quickest of 64 cases that were repeated whole, r²SCAN+rVV10's values differed by a median 0.013 eV (1%). But three of those searches ended with another path or site, and had values up to fourfold, or 1.5 eV, apart. RPBE has no dispersion term, so can put a state that dispersion binds, as it does a large adsorbed molecule, far too high. The methods' agreement is therefore also counted without it."], "members": [{"member": "(001)-2×4 with mixed dimers, at the two atoms of one dimer (bare Ga and bare P)", "note": "Its own record lists a doubt.", "r²SCAN+rVV10": -1.27, "HSE06-D3(BJ)": -1.45, "rev-vdW-DF2": -1.16, "RPBE": -0.65}, {"member": "(110), at two bonded surface atoms (bare Ga and bare P)", "r²SCAN+rVV10": -1.28, "HSE06-D3(BJ)": -1.53, "rev-vdW-DF2": -1.19, "RPBE": -0.27}], "agreement": {"margin": 0.03, "all methods but RPBE": {"on_each_member's_sign": {"agree": 2, "disagree": 0}, "on_each_pair's_order": {"agree": 0, "disagree": 0, "too_close_to_tell": 1}}, "all methods": {"on_each_member's_sign": {"agree": 2, "disagree": 0}, "on_each_pair's_order": {"agree": 0, "disagree": 1}}, "HSE06-D3(BJ) against r²SCAN+rVV10": {"on_each_member's_sign": {"agree": 2, "disagree": 0}, "on_each_pair's_order": {"agree": 0, "disagree": 0, "too_close_to_tell": 1}, "mean_difference": -0.215, "mean_absolute_difference_as_percent_of_the_mean_size": 16.9, "mean_absolute_difference_in_changes_between_members_as_percent_of_their_mean_size": null}, "rev-vdW-DF2 against r²SCAN+rVV10": {"on_each_member's_sign": {"agree": 2, "disagree": 0}, "on_each_pair's_order": {"agree": 0, "disagree": 0, "too_close_to_tell": 1}, "mean_difference": 0.1, "mean_absolute_difference_as_percent_of_the_mean_size": 7.8, "mean_absolute_difference_in_changes_between_members_as_percent_of_their_mean_size": null}, "RPBE against r²SCAN+rVV10": {"on_each_member's_sign": {"agree": 2, "disagree": 0}, "on_each_pair's_order": {"agree": 0, "disagree": 0, "too_close_to_tell": 1}, "mean_difference": 0.815, "mean_absolute_difference_as_percent_of_the_mean_size": 63.9, "mean_absolute_difference_in_changes_between_members_as_percent_of_their_mean_size": null}}}]}